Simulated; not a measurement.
{"formula": "Ba2AgZn3Ga4", "space_group": "P-4m2", "property": "electric field gradients and quadrupole couplings", "method": {"name": "r²SCAN", "program": "dft", "known_error": "In our tests on 74 crystals, 83 quadrupole couplings of various elements lay typically 10% from the measured ones, and within 25% four times in five, though small ones can be far off."}, "notes": ["The gradients are for atoms at rest. Vzz is the tensor's principal value of largest size. A coupling is the size of eQVzz/h, for the isotope's tabulated quadrupole moment Q (Stone, IAEA, INDC(NDS)-0833, 2021). A site's number counts its element's sites in the structure's order."], "caution": "Some of these results are doubtful; see the notes after them.", "structure": {"cell": {"a": 4.551, "c": 10.797}, "sites": [["Ba", "2g", 0, 0.5, 0.2509], ["Ag", "1a", 0, 0, 0], ["Zn", "1b", 0.5, 0.5, 0], ["Zn", "2g", 0, 0.5, 0.6264], ["Ga", "1c", 0.5, 0.5, 0.5], ["Ga", "1d", 0, 0, 0.5], ["Ga", "2g", 0, 0.5, 0.8745]], "relaxed_in": "r²SCAN", "starting_structure": "a calculated one from the Alexandria database"}, "values": {"sites": {"Ba": {"Vzz_1e21_V_per_m2": 2.42, "asymmetry": 0.03, "isotope": "137Ba", "quadrupole_coupling_size_MHz": 13.8, "highest_NQR_line_MHz": 6.92}, "Ag": {"Vzz_1e21_V_per_m2": 3.1, "asymmetry": 0.0}, "Zn1": {"Vzz_1e21_V_per_m2": -0.52, "asymmetry": 0.0, "isotope": "67Zn", "quadrupole_coupling_size_MHz": 1.54, "highest_NQR_line_MHz": 0.461}, "Zn2": {"Vzz_1e21_V_per_m2": 0.74, "asymmetry": 0.3, "isotope": "67Zn", "quadrupole_coupling_size_MHz": 2.17, "highest_NQR_line_MHz": 0.641}, "Ga1": {"Vzz_1e21_V_per_m2": -5.57, "asymmetry": 0.0, "Vzz_axis": "along c", "isotope": "69Ga", "quadrupole_coupling_size_MHz": 23.1, "highest_NQR_line_MHz": 11.5}, "Ga2": {"Vzz_1e21_V_per_m2": -4.88, "asymmetry": 0.0, "Vzz_axis": "along c", "isotope": "69Ga", "quadrupole_coupling_size_MHz": 20.2, "highest_NQR_line_MHz": 10.1}, "Ga3": {"Vzz_1e21_V_per_m2": -2.07, "asymmetry": 0.12, "Vzz_axis": "at right angles to c", "isotope": "69Ga", "quadrupole_coupling_size_MHz": 8.54, "highest_NQR_line_MHz": 4.28}}}, "ground_state": {"method": "r²SCAN", "program": "dft", "energy_above_hull_meV_per_atom": 50, "magnetic_order": "none"}, "notes_on_the_results": {"notes": ["By Löwdin's projections, Ga1's p orbital along the axis of Vzz holds 0.94 electrons, and the two across it 0.76 each on average; Ga2's p orbital along the axis of Vzz holds 0.93 electrons, and the two across it 0.76 each on average; Ga3's p orbital along the axis of Vzz holds 0.95 electrons, and the two across it 0.86 each on average. These counts move charge from anions to cations, so they compare only between sites with like neighbours, and to about 0.03 electron. In our tests an imbalance of under 0.2 electron followed the gradient poorly.", "At Ba, Ag, Zn1 and Zn2, a coarser mesh of k-points may change the gradient by up to a quarter, or by 0.04 × 10²¹ V/m² where it is small."]}, "run_times": {"this_property": ["r²SCAN single point with electric field gradients (10 atoms, 1,690 k-points): 21 s on 16 vCPUs (AMD EPYC).", "r²SCAN single point with electric field gradients (10 atoms, 784 k-points): 61 s on 4 vCPUs (AMD EPYC).", "r²SCAN single point (10 atoms, 384 k-points): 43 s on 4 vCPUs (AMD EPYC).", "Together these used 13 vCPU-minutes."]}}